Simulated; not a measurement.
{"formula": "V4CP2", "space_group": "P-62m", "property": "plasma frequency and Fermi velocity", "method": {"name": "r²SCAN", "program": "The DFT code and BoltzTraP2 26.3.1", "known_error": "In our tests on 28 metals, its plasma frequencies missed the measured ones by 13% in the median and were mostly too high, most of all in the magnets Fe and FeSn, at 1.7 and 2.6 times the measured."}, "notes": ["BoltzTraP2 interpolated the bands from 504 irreducible k-points. The sums over the Fermi surface are at 300 K, without spin–orbit coupling. The plasma frequency is Drude's, unscreened. All electrons are taken to have one mean free path λ, which isn't calculated. Correlations that make electrons heavier are left out.", "These are the figures of the magnetic order that is given, and can change much with that order."], "caution": "The crystal's structure or ground state is in some doubt; see the notes after the results.", "values": {"plasma_frequency_eV": 2.3, "rms_fermi_velocity_1e5_m_per_s": 1.86, "resistivity_times_mean_free_path_1e-16_ohm_m2": 18.8, "lowest_plasma_frequency_eV": 1.9, "highest_plasma_frequency_eV": 2.94, "resistivity_times_mean_free_path_along_best_axis_1e-16_ohm_m2": 11.5, "resistivity_times_mean_free_path_along_worst_axis_1e-16_ohm_m2": 27.7, "spin_polarisation_of_current_percent": 5}, "structure": {"cell": {"a": 9.488, "c": 3.15}, "sites": [["V", "3f", 0.186, 0, 0], ["V", "3f", 0.4665, 0, 0], ["V", "6k", 0.2077, 0.7559, 0.5], ["C", "3g", 0.3304, 0, 0.5], ["P", "1b", 0, 0, 0.5], ["P", "2c", "1/3", "2/3", 0], ["P", "3f", 0.7175, 0, 0]], "relaxed_in": "r²SCAN", "starting_structure": "a calculated one from the Materials Project"}, "ground_state": {"method": "r²SCAN", "program": "dft", "energy_above_hull_meV_per_atom": 0, "magnetic_order": "ferromagnetic", "kind_of_order_is_decided_in_this_method": false}, "notes_on_the_results": {"notes": ["The plasma frequency is 1.90 eV in the ab plane and 2.94 along c, with a root mean square of 2.30.", "The resistivity times λ is 27.7 × 10⁻¹⁶ Ω m² in the ab plane and 11.5 along c, with a harmonic mean of 18.8.", "The mean plasma frequency is 1.67 eV for the majority spin and 1.58 eV for the minority spin, which add in squares. In these sums the two spins have 0.37 and 0.32 states per eV and atom, with root-mean-square velocities of 1.84 and 1.87 × 10⁵ m/s. With one relaxation time, the current's spin polarisation is 5%, in favour of the majority spin.", "The remaining notes are on the crystal's structure and ground state.", "The magnetic order is undecided, since the lowest states are too close to rank with confidence. DFT often gives a metal weak moments that the real one lacks, so this one's may not be real."]}, "run_times": {"this_property": ["r²SCAN single point with band energies, 7 runs (21 atoms, 432 k-points, spin-polarised): from 62 s (bands at 88 k-points) to 2.7 min (bands at 320 k-points) on 16 vCPUs (AMD EPYC), summing to 13 min.", "BoltzTraP2, band interpolation and Boltzmann transport, 4 runs (21 atoms): from 7 s (21 bands, 88 irreducible k-points) to 11 s (22 bands, 504 irreducible k-points) on 4 vCPUs (AMD EPYC), summing to 33 s.", "Together these used 3.4 vCPU-hours."]}}